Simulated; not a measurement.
{"material": "amorphous Hf₃₁La₂₄Sr₂₄Al₂₁ oxide", "nominal_atomic_percent": {"Al": 8.28, "Hf": 12.23, "La": 9.47, "O": 60.55, "Sr": 9.47}, "how_its_cells_were_made": "The learned potential PET-MAD-S 1.6 cooled 6 melts of about 101 atoms (starting temperature 4200 to 4500 K) at 93 to 99 K/ps, with its pressure corrected to DFT's, to 45% of their starting temperature, and then to 300 K in a few ps. VASP, in r²SCAN+rVV10 without spin, then relaxed each glass's atoms and volume at 0 K. Springs kept the hot anions from pairing. So fast a quench leaves more disorder than a real glass has, and the composition may really crystallise or unmix.", "cell": "Number 5 of 6. One cell's values scatter about the glass's.", "atoms_in_the_cell": {"Al": 8, "Hf": 13, "La": 10, "O": 63, "Sr": 10}, "structure": {"method": "A learned potential's quench, last relaxed in r²SCAN+rVV10 by our DFT code.", "cubic_cell_side_angstrom": 11.623, "positions_angstrom": {"Al": [[11.03, 1.88, 9.66], [1.51, 0.34, 7.92], [9.64, 7.83, 2.25], [10.59, 5.15, 3.75], [7.0, 6.51, 1.67], [4.97, 4.6, 1.31], [2.16, 1.53, 5.28], [1.31, 6.37, 5.06]], "Hf": [[10.18, 6.59, 6.69], [4.66, 1.64, 7.43], [7.93, 8.34, 8.08], [11.2, 3.35, 0.64], [6.77, 10.91, 7.23], [3.94, 7.39, 3.08], [5.81, 4.53, 7.77], [5.36, 1.21, 1.27], [8.55, 10.35, 4.69], [0.0, 5.32, 10.02], [3.42, 9.66, 0.82], [9.64, 8.69, 10.96], [2.05, 0.89, 2.43]], "La": [[8.12, 3.11, 2.36], [8.05, 0.61, 10.32], [4.63, 10.74, 4.12], [0.89, 7.31, 1.09], [2.87, 2.49, 10.63], [4.0, 6.77, 10.53], [0.97, 8.45, 8.92], [4.35, 7.44, 6.92], [8.42, 2.59, 6.75], [7.06, 9.74, 1.53]], "O": [[3.31, 7.44, 1.13], [6.1, 5.66, 0.43], [0.56, 0.62, 9.37], [8.14, 6.59, 7.15], [4.07, 1.39, 2.89], [2.53, 6.08, 6.26], [5.51, 6.16, 8.86], [10.66, 8.84, 1.19], [9.96, 4.41, 11.07], [10.55, 3.72, 2.52], [8.78, 8.73, 3.45], [3.66, 4.27, 0.23], [0.13, 7.49, 5.72], [2.44, 11.6, 4.52], [7.53, 3.93, 8.49], [9.51, 5.54, 5.07], [8.65, 2.54, 4.39], [0.72, 5.02, 0.47], [3.07, 9.37, 2.8], [8.21, 7.74, 9.93], [10.72, 6.55, 2.69], [4.8, 1.37, 11.07], [10.41, 1.65, 11.34], [5.57, 5.46, 6.02], [6.12, 2.77, 6.51], [8.18, 0.26, 6.2], [4.22, 3.44, 8.48], [4.57, 8.33, 4.78], [8.37, 7.47, 1.04], [5.97, 7.7, 2.47], [1.53, 2.34, 3.86], [2.61, 11.56, 0.68], [9.64, 1.6, 8.63], [6.19, 0.7, 8.58], [7.59, 5.33, 2.8], [1.22, 10.31, 7.43], [7.06, 11.01, 3.56], [11.06, 7.16, 10.63], [11.07, 5.43, 8.03], [3.12, 0.81, 8.48], [1.83, 5.96, 9.61], [5.01, 11.53, 6.35], [1.8, 9.1, 11.27], [3.27, 8.29, 8.78], [0.51, 3.28, 9.81], [1.99, 6.88, 3.5], [3.46, 2.46, 5.95], [9.97, 8.38, 7.62], [10.42, 10.86, 5.04], [5.97, 9.12, 7.93], [4.89, 9.08, 11.24], [7.67, 9.25, 6.05], [10.83, 9.79, 9.9], [1.37, 2.36, 1.08], [8.17, 10.42, 8.65], [8.55, 10.32, 11.51], [7.33, 1.09, 0.97], [0.97, 1.45, 6.59], [0.35, 11.56, 2.6], [0.5, 4.87, 4.6], [4.31, 5.32, 2.82], [5.79, 3.17, 1.93], [5.06, 10.84, 1.65]], "Sr": [[10.89, 1.48, 4.2], [7.9, 5.44, 10.29], [0.86, 9.74, 4.6], [2.02, 4.34, 2.58], [7.29, 6.82, 4.79], [10.34, 10.89, 7.63], [5.07, 3.53, 4.43], [4.34, 10.38, 9.34], [1.83, 4.11, 7.36], [0.17, 11.09, 0.13]]}}, "density": {"method": "The volume that VASP's r²SCAN+rVV10 gave after the learned potential's quench.", "known_error": "It was 4% from the measured density (root mean square) in 45 oxide glasses and dense films.", "g_per_cm3": 6.14}, "thermal_conductivity": {"method": "Calculated by the harmonic theory of Allen and Feldman, in r²SCAN+rVV10 without spin, by our plane-wave PAW DFT code. That relaxed the cell's atoms again at its volume, to 0.003 eV/Å, and found its force constants by perturbation theory, at 500 eV and Γ. They were interpolated to 4×4×4 wavevectors, with the long-ranged forces of the Born charges. A mode's diffusivity sums its couplings to the others by the heat flux, and we gave that sum's delta function a Gaussian's standard deviation of 0.93 meV, which is four spacings of the lower half of the modes. The modes have Bose–Einstein statistics, and the structure is frozen at every temperature. Anharmonicity, the long free paths of sound waves, any electrons' heat and a film's interfaces are left out.", "known_error": "It usually reads low, and it failed its check on films. For about 55 bulk oxide glasses at room temperature, it gave a median 0.8 of the measured value, and 0.65 to 1.1 for eight in ten. About a quarter of those were measured as diffusivities, which we multiplied by our own heat capacities. For 19 oxide and nitride films the median was 0.8 too, but that range was 0.5 to 1.6, and it predicted the changes between one laboratory's films no better than assuming none. In–Zn and In–Ga–Zn oxides read 0.45 to 0.75, and no oxide of Hf or Zr could be checked. Other temperatures are nearly unchecked, and the cold values can be much lower still, as Si₃N₄'s was at 100 K.", "at_300_k_w_per_m_k": 0.648, "along_x_y_and_z_at_300_k_w_per_m_k": [0.665, 0.617, 0.662], "by_temperature_w_per_m_k": {"100 K": 0.359, "150 K": 0.472, "200 K": 0.552, "250 K": 0.609, "300 K": 0.648, "400 K": 0.697, "500 K": 0.724, "600 K": 0.74}}, "dielectric_response": {"method": "Perturbation theory in r²SCAN+rVV10 by our DFT code, on a shifted 2×2×2 mesh, with the ions' part from the harmonic modes at Γ. One soft mode can dominate that part in a cell.", "known_error": "These weren't themselves checked against measurements. In 356 oxide cells both constants were a median 2% above those of a method in VASP, whose static constant erred by about 25% against measured oxides. That one was 1.6 to 1.8 times too high for five of nine films with much La or Zr, and only 0.4 to 0.6 of the four highest measured constants, those of Nb₂O₅, SrTa₂O₆, LaLuO₃ and a bismuth borate.", "electronic_dielectric_constant": 3.6, "static_dielectric_constant": 17.0, "mean_born_charges_e": {"Al": 2.65, "Hf": 4.42, "La": 4.04, "O": -2.29, "Sr": 2.52}}, "run_times": ["r²SCAN+rVV10 relaxation, perturbation theory with a field and Allen–Feldman sums in our DFT code (104 atoms): 911 s on 16 vCPUs (AMD EPYC)."]}